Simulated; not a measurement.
{"formula": "InP", "space_group": "F-43m", "property": "point defect", "of": {"defect": "Sn on P's site"}, "method": {"name": "DD-RSH-CAM supercell at one k-point, with the atoms relaxed from where r²SCAN+rVV10 left them after a search in PBEsol, and corrected for its size, with r²SCAN+rVV10's changes of energy in a larger supercell of 128 atoms", "program": "VASP 6.6.1, with our DFT code for the band gap and the permittivities, and pydefect 0.10.1 for the correction", "known_error": "This sort of defect wasn't checked systematically, but donors' levels deeper than 0.1 eV were 0.4 eV from measured ones on average, and anion vacancies' 0.2 eV; those tests had no larger supercell and no relaxation in the hybrid. This method failed a later check on impurities of many sorts, though it would have passed without the cases in Ge. It missed 6 of 24 measured levels, and we allowed at most a fifth. With each missed one put at a band edge, it was off by 19% of the gap on average, and a guess of mid-gap by 28%. That leaves out 82 more, which it hadn't settled or hadn't been run for. Of the 17 in hosts other than Ge it missed 3, and was off by 14%, against that guess's 25%."}, "notes": ["Charges from +3 to −1 were calculated, in a supercell of 54 atoms whose images lie 12.5 Å apart. There, at one mean-value k-point, away from Γ, VASP relaxed 15 defect structures with PBEsol, and then, with r²SCAN+rVV10, the best at each charge that the defect held. A relaxation stops, often at its first step in the second functional, once it is predicted to gain under 4 meV more in the first or 8 meV in the second, and that gain is counted. One that runs out of steps may have up to 50 meV left. The size correction (after Kumagai and Oba) uses a static permittivity of 12.5.", "Only the nearest neighbours are listed, so longer bonds may be left out."], "caution": "Some of these results are doubtful; see the notes after them.", "values": {"host_band_gap_eV": 1.46, "stable_charges": [1, 0, -1], "further_charges_may_be_stable": true, "transition_levels": [{"charges": "+1/0", "above_valence_band_eV": 0.33, "below_conduction_band_eV": 1.13}, {"charges": "0/-1", "above_valence_band_eV": 0.77, "below_conduction_band_eV": 0.69}], "capture_of_a_carrier": {"charge_before": -1, "captures": "hole", "zero_phonon_line_eV": 0.77, "relaxation_energy_eV": 0.23, "mean_phonon_energy_meV": 23, "huang_rhys_factor": 9.9, "classical_barrier_to_nonradiative_capture_eV": 0.32, "emission_peak_if_radiative_eV": 0.54, "emission_width_at_300_K_eV": 0.26}}, "structure": {"cell": {"a": 5.886}, "sites": [["In", "4a", 0, 0, 0], ["P", "4c", 0.25, 0.25, 0.25]], "relaxed_in": "r²SCAN+rVV10", "starting_structure": "a measured one from the Crystallography Open Database"}, "ground_state": {"method": "r²SCAN+rVV10", "program": "our DFT code", "energy_above_hull_meV_per_atom": 0, "magnetic_order": "none"}, "notes_on_the_results": {"notes": ["VASP then relaxed the perfect cell and six of the defect's structures in DD-RSH-CAM, on the same lattice but without dispersion forces. The perfect cell's atoms hardly moved. The valence-band top is the perfect cell's highest level, moved by r²SCAN's step from its k-point to the true top, and the gap of 1.5 eV is DD-RSH-CAM's by our DFT code. DD-RSH-CAM's share of exact exchange falls from 100% at short range to 10% at long range, which is the inverse of the crystal's electronic permittivity, and is half way between at 0.4 Å.", "A charge of +2 isn't counted, since its last carriers may belong to the host, and stay near the defect only in so small a cell. But it may be a real state of the defect.", "With r²SCAN+rVV10, VASP also relaxed the states that are stable or nearly so in a larger supercell, of 128 atoms whose images lie 16.6 Å apart, and corrected them likewise. That changed their energies by +0.06 eV at +2, +0.10 eV at +1, +0.03 eV at 0 and −0.12 eV at −1. DD-RSH-CAM wasn't run in that cell, and its energies at those charges are given the same changes. A still larger cell might move a level by up to as much again, either way.", "As the Fermi level rises through the gap, the defect's charge seems to go from +2 to +1, then 0, then −1. (+2/+1) isn't settled, and came out 0.09 eV above the valence-band top and 1.37 eV below the conduction-band bottom. (+1/0) lies 0.33 eV above the valence-band top and 1.13 eV below the conduction-band bottom. (0/−1) lies 0.77 eV above the valence-band top and 0.69 eV below the conduction-band bottom.", "Counting from the valence-band top, the study from r²SCAN+rVV10's energies, in HSE06's gap of 1.4 eV, has (+1/0) at 0.27 eV; (0/−1) at 0.68 eV. That puts (+1/0) 1.14 eV and (0/−1) 0.73 eV below HSE06's conduction-band bottom.", "At a charge of −1, it has 4 In at 2.66 Å, where P had 4 In at 2.55 Å. At a charge of 0, with one unpaired electron and 35% of the atoms' spin on one Sn, it has 4 In at 2.69 to 2.78 Å, where P had 4 In at 2.55 Å. At a charge of +1, it has 4 In at 2.69 to 2.88 Å, where P had 4 In at 2.55 Å. At a charge of +2, with one unpaired electron and 42% of the atoms' spin on one Sn, it has 4 In at 2.74 to 2.97 Å, where P had 4 In at 2.55 Å.", "The defect's own relaxation in DD-RSH-CAM gained 0.09 eV at +3, 0.04 eV at +2, 0.02 eV at +1, 0.01 eV at 0 and 0.00 eV at −1.", "At a charge of −1 the defect can capture a hole from the valence-band top, which frees 0.77 eV. The atoms then move, by 2.8 amu^½ Å in mass-weighted distance, and give 0.23 eV to phonons, so the emission peaks at 0.54 eV. Of that relaxation, 0.04 eV is the correction for the cell's size, mostly for the ions' polarisation beyond it. The motion and its forces are only those within the cell. By the forces that set off that motion, the phonons' mean energy is 23 meV, and so the Huang–Rhys factor is 9.9. That makes the band 0.17 eV wide at half its height in the cold, and 0.26 eV at 300 K. The two states' parabolas cross 0.32 eV up, which is the classical barrier to capture without light. Any error in DD-RSH-CAM's gap passes into these energies. Stiff modes rule the phonons' mean energy, so the Huang–Rhys factor is a lower bound. This hybrid's light wasn't checked against measurement.", "That near the valence-band top, and at so high a charge, (+2/+1) may not lie in the gap at all, given the error of the correction for the cell's size.", "In r²SCAN another spin lay about as low at a charge of +1. The hybrid wasn't run with that spin, so such a charge may be more stable than it seems here.", "The functionals r²SCAN+rVV10, HSE06 and DD-RSH-CAM agree that this defect can turn positive (a donor level) or negative (an acceptor level), and that it is stable at a charge of +1, 0 and −1. A level counts here however deep it is, and needn't dope the crystal. Further charges may be stable in DD-RSH-CAM. Of the levels that can be compared, (+1/0) differs most: r²SCAN+rVV10, HSE06 and DD-RSH-CAM put it 19%, 17% and 23% of the way up their gaps, and differ by 6% of the gap. These results aren't independent: each hybrid starts from r²SCAN+rVV10's structures and spins and tries no other charge, and r²SCAN+rVV10 takes HSE06's band edges.", "The remaining notes are on the crystal's structure and ground state.", "At its size, the gap in r²SCAN+rVV10 is typically 20 to 40% too narrow, by our tests, and can be under half the real one."]}, "run_times": {"this_property": ["Our DFT code, r²SCAN DFPT permittivity and Born charges with their ground state (2 atoms, 432 k-points, 2,000-point k-mesh for the density and further k-points of its own for the field's response): 9 s on 4 vCPUs (Intel Xeon).", "Our DFT code, RPA@r²SCAN dielectric matrix at one q-point with its ground state (2 atoms, 2×2×2 k-mesh, 458 empty bands, 150 eV screening cutoff): 2 s on 4 vCPUs (AMD EPYC).", "Our DFT code, DD-RSH-CAM single point (2 atoms, 7×7×7 k-mesh): 8 s on 16 vCPUs (AMD EPYC).", "Our DFT code, DD-RSH-CAM's screened stand-in single point with band energies (2 atoms, 7×7×7 k-mesh, bands at 2 k-points): 17 s on 16 vCPUs (AMD EPYC).", "Our DFT code, r²SCAN single point, 2 runs (2 atoms): 2 s (6×6×6 k-mesh) and 3 s (9×9×9 k-mesh) on 4 vCPUs (Intel Xeon).", "Our DFT code, r²SCAN single point with band energies, 3 runs (2 atoms): from 4 s (7×7×7 k-mesh, bands at 4 k-points) to 7 s (6×6×6 k-mesh, bands at 45 k-points) on 4 vCPUs, summing to 17 s.", "Our DFT code, HSE06 single point with band energies (2 atoms, 7×7×7 k-mesh, bands at 2 k-points): 11 s on 16 vCPUs (AMD EPYC).", "Our DFT code, r²SCAN DFPT Γ-point phonons, permittivity and Born charges with their ground state (2 atoms, 432 k-points, 2,000-point k-mesh for the density and further k-points of its own for the field's response): 14 s on 4 vCPUs (AMD EPYC).", "pydefect, finite-size charge corrections, 32 runs: 1 to 3 s each on 4 vCPUs (AMD EPYC), summing to 85 s.", "Its runs, timed or not, include those on the perfect crystal, and the semilocal search for the defect's structures."]}}